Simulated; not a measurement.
{"formula": "Y2NiPt4Ga3", "space_group": "P-4m2", "property": "electric field gradients and quadrupole couplings", "method": {"name": "r²SCAN", "program": "our DFT code", "known_error": "These runs use's own PAW data, which differ from the ground state's."}, "notes": ["The gradients are for atoms at rest. Vzz is the tensor's principal value of largest size. A coupling is the size of eQVzz/h, for the isotope's tabulated quadrupole moment Q (Stone, IAEA, INDC(NDS)-0833, 2021). A site's number counts its element's sites in the structure's order.", "Spin–orbit coupling is left out, which can move the gradients at and beside Pt. In our tests it moved some heavy elements' by next to nothing, and Bi's in Bi₂Se₃ by over half."], "caution": "Some of these results are doubtful; see the notes after them.", "structure": {"cell": {"a": 4.039, "c": 10.909}, "sites": [["Y", "2g", 0, 0.5, 0.2424], ["Ni", "1a", 0, 0, 0], ["Pt", "1c", 0.5, 0.5, 0.5], ["Pt", "1d", 0, 0, 0.5], ["Pt", "2g", 0, 0.5, 0.8599], ["Ga", "1b", 0.5, 0.5, 0], ["Ga", "2g", 0, 0.5, 0.6359]], "relaxed_in": "r²SCAN", "starting_structure": "a calculated one from the Alexandria database"}, "values": {"sites": {"Y": {"Vzz_1e21_V_per_m2": 3.96, "asymmetry": 0.07}, "Ni": {"Vzz_1e21_V_per_m2": -3.2, "asymmetry": 0.0, "isotope": "61Ni", "quadrupole_coupling_size_MHz": 12.5, "highest_NQR_line_MHz": 6.27}, "Pt1": {"Vzz_1e21_V_per_m2": 5.03, "asymmetry": 0.0, "Vzz_axis": "along c"}, "Pt2": {"Vzz_1e21_V_per_m2": 5.44, "asymmetry": 0.0, "Vzz_axis": "along c"}, "Pt3": {"Vzz_1e21_V_per_m2": -12.1, "asymmetry": 0.29, "Vzz_axis": "along c (towards a neighbouring Ga)"}, "Ga1": {"Vzz_1e21_V_per_m2": -2.56, "asymmetry": 0.0, "isotope": "69Ga", "quadrupole_coupling_size_MHz": 10.6, "highest_NQR_line_MHz": 5.28}, "Ga2": {"Vzz_1e21_V_per_m2": -5.74, "asymmetry": 0.01, "isotope": "69Ga", "quadrupole_coupling_size_MHz": 23.7, "highest_NQR_line_MHz": 11.9}}}, "ground_state": {"method": "r²SCAN", "program": "our DFT code", "energy_above_hull_meV_per_atom": 59, "magnetic_order": "none"}, "notes_on_the_results": {"notes": ["At Pt2, a coarser mesh of k-points changes the gradient by 6%.", "By Löwdin's projections in our DFT code, Pt1's d orbitals hold 8.97 electrons, and dxy + dx²−y² − (dxz + dyz)/2 − dz² is −0.05, with z along the axis of Vzz; Pt2's d orbitals hold 8.97 electrons, and dxy + dx²−y² − (dxz + dyz)/2 − dz² is −0.05, with z along the axis of Vzz; Pt3's d orbitals hold 9.03 electrons, and dxy + dx²−y² − (dxz + dyz)/2 − dz² is +0.05, with z along the axis of Vzz. These counts move charge from anions to cations, so they compare only between sites with like neighbours, and to about 0.03 electron. A positive imbalance makes Vzz more positive, but uneven p orbitals, which aren't counted, often outweigh it.", "The gradient at Pt1, Pt2 and Pt3 is what is left of large parts that cancel.", "The gradient at Ni is less sure than the known error says. In our repeats of gradients over 0.3 × 10²¹ V/m² that passed our other checks, our DFT code's and VASP's sizes differed by over a quarter at 17 of 48 sites of Ni, against 4% of the sites of most other elements.", "At Y, Ni, Ga1 and Ga2, a coarser mesh of k-points may change the gradient by up to a quarter, or by 0.04 × 10²¹ V/m² where it is small.", "We haven't compared a gradient at Pt1, Pt2 and Pt3 with measurement, so the known error doesn't cover it."]}, "run_times": {"this_property": ["Our DFT code, r²SCAN single point with electric field gradients (10 atoms, 2,250 k-points): 1.8 min on 4 vCPUs (Intel Xeon).", "Our DFT code, r²SCAN single point with electric field gradients on a coarser k-mesh as a check (10 atoms, 968 k-points): 92 s on 4 vCPUs (Intel Xeon).", "Our DFT code, r²SCAN single point (10 atoms, 486 k-points): 36 s on 4 vCPUs (AMD EPYC).", "Together these used 16 vCPU-minutes."]}}